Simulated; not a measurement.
{"formula": "ScTi3", "space_group": "P6_3/mmc", "property": "a calculation that gave no result", "of": {"calculation": "magnetocrystalline anisotropy", "settings": {"functional": "r2SCAN", "self-consistent": false}}, "method": {"name": "magnetocrystalline anisotropy, for the crystal as relaxed in r²SCAN", "program": "dft"}, "caution": "The crystal's structure or ground state is in some doubt; see the notes after the results.", "structure": {"cell": {"a": 6.077, "c": 4.713}, "sites": [["Sc", "2c", "1/3", "2/3", 0.25], ["Ti", "6h", 0.8391, 0.6782, 0.25]], "relaxed_in": "r²SCAN", "starting_structure": "a calculated one from the Open Quantum Materials Database"}, "ground_state": {"method": "r²SCAN", "program": "dft", "energy_above_hull_meV_per_atom": 75, "magnetic_order": "ferrimagnetic", "kind_of_order_is_decided_in_this_method": false}, "notes_on_the_results": {"notes": ["The anisotropy is not settled, since the spins' response to spin–orbit coupling comes out unstable. An unstable response may be the method's fault, or the calculated collinear order may be no minimum.", "The remaining notes are on the crystal's structure and ground state.", "The magnetic order is undecided, since the lowest states are too close to rank with confidence. DFT often gives a metal weak moments that the real one lacks, so this one's may not be real."]}, "run_times": {"this_calculation": ["r²SCAN single point with force-theorem magnetic anisotropy, stopped by an error, 3 runs (8 atoms, 288 k-points, spin-polarised): 31 s to 2.8 min each on 16 vCPUs (AMD EPYC), summing to 4.0 min."]}}